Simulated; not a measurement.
{"formula": "KUO3", "space_group": "Pm-3m", "property": "refractive index and optical absorption", "method": {"name": "r²SCAN+U by independent particles, moved to HSE06's gap, without excitons, local fields, phonons or spin–orbit coupling", "program": "dft", "known_error": "We have no test on magnets, and in our tests on 54 other crystals with direct gaps over 1.2 eV, it missed the refractive index measured below the gap by 3% on average."}, "notes": ["In a magnet one shift for all transitions is crude, and those within an ion's own shell, which colour many such crystals, are missing. With uranium, spin–orbit coupling could lower the edge by anything from almost nothing to about 1.2 eV, and no value from this spectrum is corrected for that. If p, d or f levels of uranium form a band edge, spin–orbit coupling mixes them, which can brighten a weak or forbidden transition, though not one that parity forbids. r²SCAN+U misplaces the f levels of uranium, so the transitions from or to them are unreliable.", "Spin–orbit coupling, which is left out, splits a partly filled f shell, and may change the gap and this spectrum markedly.", "The onsets share the error of HSE06's gap. We have no test on such magnets, and in our tests on four magnetic dioxides of actinides HSE06 missed the measured gap by 0.3 eV on average.", "The remaining notes are on the crystal's structure and ground state.", "The ground state's moments on uranium are the spins alone, without the orbital moments that spin–orbit coupling brings. The real moments on uranium, and their order, may be quite different, or they may vanish.", "In our tests on UO₂, CeO₂ and CeF₃, the gap in r²SCAN+U was about 1 to 3 eV too narrow (against the measured gaps in Chen and Kaltsoyannis, J. Phys. Chem. C 126, 11426, 2022; Lukens et al., Chemical Science, 2023; and Itoh et al., Journal of Luminescence, 2009).", "With spin–orbit coupling a gap in r²SCAN+U is usually too narrow, so it needn't be nearer the real one than the gap without.", "r²SCAN+U can choose the wrong magnetic order, or give one to a crystal that really has none."], "structure": {"cell": {"a": 4.308}, "sites": [["K", "1a", 0, 0, 0], ["U", "1b", 0.5, 0.5, 0.5], ["O", "3c", 0, 0.5, 0.5]], "relaxed_in": "r²SCAN+U (U = 1 eV on uranium)", "starting_structure": "a calculated one from the Open Quantum Materials Database"}, "values": {"refractive_index_at_long_wavelengths": 2.0, "electronic_permittivity": 4.0, "refractive_index_at_589_nm": 2.05, "abbe_number": 28, "onset_of_direct_absorption_at_1_per_μm_eV": 5.01, "onset_above_band_gap_eV": 1.25, "onset_of_direct_absorption_at_10_per_μm_eV": 5.09, "direct_absorption_at_589_nm_per_μm": 0, "efficiency_of_an_ideal_solar_cell_0.5_μm_thick_by_direct_absorption_percent": 0.0}, "ground_state": {"method": "r²SCAN+U", "program": "dft", "energy_above_hull_meV_per_atom": 0, "magnetic_order": "antiferromagnetic"}, "notes_on_the_results": {"notes": ["Every transition is moved up by 1.31 eV, which makes the least direct gap 3.77 eV, as in HSE06. That is also its band gap, to within 0.02 eV.", "The transition across r²SCAN+U's least direct gap is forbidden or nearly so: its Kane energy 2|p|²/m is under 0.01 eV. The first transition at that point whose mean Kane energy is 1 eV or more lies 1.25 eV higher.", "Direct absorption that is under 1 per μm, but can still matter in a thick piece, begins at the least direct gap of 3.77 eV.", "Up to 11 eV, the mean ε₂, smoothed by 0.1 eV, has peaks of 4.5 at 6.0 eV, 8.8 at 7.2 eV, 4.2 at 8.1 eV and 4.3 at 8.8 eV.", "The remaining notes are on the crystal's structure and ground state.", "The crystal's relaxation began in space group R-3c with 10 atoms in the primitive cell, and ended within 0.03 Å of the higher symmetry of space group Pm-3m."]}, "run_times": {"this_property": ["HSE06 single point with band energies, 2 runs (10 atoms, 50 k-points, bands at 2 k-points, spin-polarised): 39 to 81 s each on 16 vCPUs.", "PBEsol+U single point, 2 runs (10 atoms, 16 k-points, spin-polarised): 6 s each on 4 vCPUs (Intel Xeon).", "PBEsol+U search for the lowest filling of the orbitals (10 atoms, 16 k-points, spin-polarised, light settings): 5 s on 4 vCPUs (Intel Xeon).", "r²SCAN+U single point with independent-particle optics, 2 runs (10 atoms, 6×6×6 k-mesh, spin-polarised): 55 s (1 k-point for the optics, 40 empty bands) and 68 min (58 empty bands, k·p interpolation between the k-points) on 4 vCPUs (Intel Xeon).", "Together these used 5.2 vCPU-hours."]}}